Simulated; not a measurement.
{"formula": "Ba2HgSn", "space_group": "Fm-3m", "property": "band gap under pressure", "method": {"name": "r²SCAN, from cells of slightly less and more volume with the shape and atoms relaxed, at 0 K", "program": "dft", "known_error": "In our tests of r²SCAN on nine mostly stiff crystals without moments, the gap's dE/d ln V was on average 1.0 eV from the measured one and its dE/dP 7 meV per GPa, though a soft crystal's error per GPa can be many times that."}, "notes": ["The remaining notes are on the crystal's structure and ground state.", "With spin–orbit coupling a gap in r²SCAN is usually too narrow, so it needn't be nearer the real one than the gap without."], "caution": "Some of these results are doubtful; see the notes after them.", "values": {"gap_slope_with_pressure_meV_per_GPa": -38.6, "gap_slope_with_log_volume_eV": 1.08, "least_direct_gap_slope_with_log_volume_eV": 1.63, "hydrostatic_bulk_modulus_GPa": 27.9}, "structure": {"cell": {"a": 8.446}, "sites": [["Ba", "8c", 0.25, 0.25, 0.25], ["Hg", "4a", 0, 0, 0], ["Sn", "4b", 0.5, 0.5, 0.5]], "relaxed_in": "r²SCAN", "starting_structure": "a calculated one from the Open Quantum Materials Database"}, "ground_state": {"method": "r²SCAN", "program": "dft", "energy_above_hull_meV_per_atom": 0, "band_gap_eV": 0.19, "band_gap_with_spin_orbit_eV": 0.0, "magnetic_order": "none"}, "notes_on_the_results": {"notes": ["With 1% less and more volume (steps of 0.01 in ln V), and the shape and atoms relaxed, the pressure changes by +0.29 and −0.27 GPa, which is a bulk modulus of 27.9 GPa.", "The r²SCAN gap changes by −11 meV when squeezed and by +11 meV when stretched, so dE/d ln V is 1.08 eV and dE/dP is −38.6 meV per GPa.", "The least direct gap changes by −16 meV when squeezed and by +16 meV when stretched, so its dE/d ln V is 1.63 eV and its dE/dP is −58.3 meV per GPa.", "Spin–orbit coupling closes the gap in r²SCAN, so these values, which leave it out, may be far off.", "The remaining notes are on the crystal's structure and ground state.", "In r²SCAN, a gap as narrow as this crystal's is often half the real one, or less."]}, "run_times": {"this_property": ["r²SCAN relaxation in a fixed cell, 3 runs (4 atoms, 7×7×7 k-mesh, 1 step): 6 to 7 s each on 4 vCPUs (Intel Xeon), summing to 20 s.", "r²SCAN single point with band energies, 3 runs (4 atoms, 6×6×6 k-mesh, bands at 51 k-points): 9 to 11 s each on 4 vCPUs (Intel Xeon), summing to 31 s.", "Together these used 3.4 vCPU-minutes."]}}